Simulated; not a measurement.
{"formula": "NaFe3(SO4)2(OH)6", "space_group": "C2", "property": "a calculation that gave no result", "of": {"calculation": "magnetocrystalline anisotropy", "settings": {"functional": "r2SCAN", "self-consistent": false}}, "method": {"name": "magnetocrystalline anisotropy, for the crystal as relaxed in r²SCAN+U (U = 2.5 eV on Fe)", "program": "dft"}, "notes": ["The remaining notes are on the crystal's structure and ground state.", "In our tests on oxides, the gap in r²SCAN with a U missed measured ones by 0.5 eV on average, and was about as often too wide as too narrow.", "r²SCAN+U can choose the wrong magnetic order, or give one to a crystal that really has none."], "caution": "The crystal's structure or ground state is in some doubt; see the notes after the results.", "structure": {"cell": {"a": 11.782, "b": 7.344, "c": 6.936, "beta": 121.2}, "sites": [["Na", "2a", 0, 0, 0], ["Fe", "2b", 0, 0.9812, 0.5], ["Fe", "4c", 0.249, 0.7322, 0.9998], ["H", "4c", 0.012, 0.688, 0.6936], ["H", "4c", 0.0126, 0.2781, 0.6919], ["H", "4c", 0.1931, 0.4824, 0.7183], ["S", "4c", 0.1868, 0.4819, 0.3141], ["O", "4c", 0.069, 0.1704, 0.7434], ["O", "4c", 0.07, 0.7944, 0.7421], ["O", "4c", 0.098, 0.4828, 0.4036], ["O", "4c", 0.1613, 0.3165, 0.1744], ["O", "4c", 0.1615, 0.6471, 0.1742], ["O", "4c", 0.1734, 0.9818, 0.4955], ["O", "4c", 0.2426, 0.4826, 0.8827]], "relaxed_in": "r²SCAN+U (U = 2.5 eV on Fe)", "starting_structure": "a measured one from the Crystallography Open Database"}, "ground_state": {"method": "r²SCAN+U", "program": "dft", "energy_above_hull_meV_per_atom": 0, "magnetic_order": "antiferromagnetic"}, "notes_on_the_results": {"notes": ["The anisotropy is not settled, since the spins' response to spin–orbit coupling comes out unstable. An unstable response may be the method's fault, or the calculated collinear order may be no minimum.", "The remaining notes are on the crystal's structure and ground state.", "The crystal's relaxation began in space group R-3m with 26 atoms in the primitive cell, and didn't keep that symmetry.", "In rougher runs, whose k-points may differ, another magnetic order has nearly the lowest one's energy, and a gap in r²SCAN+U that is about 0.3 eV narrower.", "A non-collinear magnetic order, of which none was calculated, is likely to be lower."]}, "run_times": {"this_calculation": ["r²SCAN single point with force-theorem magnetic anisotropy, stopped by an error, 3 runs (52 atoms, 24 k-points, spin-polarised): 2.9 to 4.3 min each on 16 vCPUs (AMD EPYC), summing to 10 min."]}}